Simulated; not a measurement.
{"material": "amorphous SiO₂/largely crystalline HfO₂ with an oxide layer of 50% La and 50% Tm", "family": "dipole layers between amorphous silica and largely crystalline hafnia", "design": {"dopant": "La", "codopant": "Tm", "share": 50}, "added_cations_1e14_per_cm2": {"La": 3.63, "Tm": 3.63}, "method": "Learned potentials made this structure. NEP89 quenched the two films, and PET-MAD relaxed them, and then, with every mass set to 25 u, melted the middle of the stack at 5000 K, held it at 3200 K for 4.5 ps, cooled it to 1400 K in 9 ps and then to 100 K, and relaxed it. r²SCAN in our DFT code at 500 eV (PAW, Γ point, dipole correction) then relaxed it for up to 12 steps, towards 0.12 eV/Å. Atoms tagged 0 stayed where the potentials put them, and those tagged 2 moved as one body. The undoped stacks' and crystalline oxides' values were calculated beforehand in our DFT code, with the same PAW files. A threshold shift is the vacuum step of a blank, which is the same stack with a layer of HfO₂, less this stack's. The learned potential is poor for open 4f shells, so it melted Lu in place of Tm, and only the DFT relaxation tells the two apart. There Tm is trivalent, with its 4f electrons held in the core, so their levels are left out of the gap.", "check_against_measurements": "This method missed its check: for six elements, differences between mean shifts were 0.32 V off, where 0.25 was allowed and predicting no change gives 0.44. That supports a large change's direction, and not its size. The other quantities are unchecked. No measured shift was compared for Tm.", "limits": "There is no silicon channel, gate metal or fixed charge, and the layer was put at the interface by hand. The potentials have no explicit long-range electrostatics. PET-MAD's energies favour large dipoles more than r²SCAN's do, so it probably exaggerates differences between layers. The slab's free faces can set its gap. The melt's height is fixed by an assumed volume for each oxide, which the added thickness mostly repeats.", "note": "This is one small glass. Its step scatters from glass to glass by 0.6 to 1.2 V, depending on the layer, so only the mean of many is a prediction. A state's shares are as our DFT code divides it among the atoms, and another division would give other shares.", "caution": "Some of these results are doubtful; see the notes after them.", "zero_of_the_shifts": "The blank only adds HfO₂ to HfO₂, which should shift nothing, yet its vacuum step lies 0.26 ± 0.05 V from that of the stack with no layer, for an unknown cause. So the zero of these shifts is unsure by about that much, and those from the blank were mostly more negative than the measured ones.", "threshold_shift_of_all_cells_V": {"mean": -0.441, "standard_error": 0.075, "cells": 128, "mean_from_the_stack_with_no_layer": -0.177}, "r2SCAN": {"vacuum_step_hafnia_less_silica_eV": 0.731, "slab_gap_eV": 2.777, "highest_filled_state_shares": {"O": 0.95, "Si": 0.0, "Hf": 0.05, "Tm": 0.0, "La": 0.0}, "lowest_empty_state_shares": {"O": 0.57, "Si": 0.43, "Hf": 0.0, "Tm": 0.0, "La": 0.0}, "threshold_shift_V": -2.375, "largest_force_left_eV_per_angstrom": 0.41, "dopants": {"La": {"effective_coordination_number": 4.48, "oxygen_bond_angstrom": 2.359, "share_of_its_oxygens_on_Si": 0.33, "share_of_its_oxygens_on_Hf": 0.72}, "Tm": {"effective_coordination_number": 5.02, "oxygen_bond_angstrom": 2.215, "share_of_its_oxygens_on_Si": 0.53, "share_of_its_oxygens_on_Hf": 0.53}}, "Si_O_Si_bridges": 40, "oxygens_on_one_Si": 15, "O_O_bonds": 0}, "structure_from_the_learned_potentials": {"cell_angstrom": [10.5, 10.5, 29.0], "elements": "O Si Si O O Si Si O O Si O O Si O O O O O Si O O O O O O O O O Si O O Si O O O Si Si O O O Si O O O Si O O Si O O Si Si Si O Si O O O O Si O O Si Si Si O Si Si O O O O O O Hf O Hf Hf O O O O Hf Hf O Hf O O O O O O Hf Hf O O Hf Hf O O Hf O O Hf Hf O O O O Hf Hf O O Hf O O Hf O O O O O Hf O O Hf O Hf O Hf O O O O Hf O O O Hf O O O O Hf O O O O Tm La La O Tm La Tm O O O O Tm O O O La", "tags": "01110100000101101000111101010101000000001111011110100011100101011101100111221122212122111222121122112212222111121121112212121211122222121122112111111111111111111111", "positions_angstrom": [[0.079, 10.281, 7.574], [4.152, 9.507, 16.4], [7.824, 5.624, 10.771], [0.929, 3.637, 9.74], [1.404, 2.57, 7.37], [7.333, 3.267, 8.992], [5.028, 10.358, 6.938], [2.867, 2.865, 5.26], [10.083, 4.404, 7.594], [9.795, 4.608, 5.982], [2.537, 8.238, 8.342], [10.358, 2.8, 11.849], [1.362, 2.436, 5.748], [9.191, 9.135, 11.686], [4.819, 0.711, 11.068], [9.0, 10.304, 5.415], [7.672, 7.246, 10.517], [5.268, 10.115, 8.517], [1.043, 3.939, 8.17], [8.203, 4.44, 5.631], [8.68, 9.123, 9.044], [4.403, 6.361, 11.917], [1.029, 10.472, 12.198], [2.751, 0.18, 9.857], [4.459, 1.349, 6.634], [3.652, 8.876, 12.85], [0.972, 0.906, 5.358], [4.637, 8.619, 10.502], [0.024, 10.211, 5.936], [1.829, 5.795, 11.725], [4.045, 9.175, 6.405], [6.39, 1.099, 11.031], [6.815, 3.069, 7.414], [0.403, 8.743, 5.415], [2.076, 5.134, 7.775], [9.358, 0.05, 8.626], [3.682, 5.298, 7.997], [0.218, 3.483, 5.222], [10.279, 6.094, 5.532], [7.656, 1.917, 5.295], [4.74, 8.025, 12.057], [10.467, 5.164, 13.778], [7.294, 5.161, 12.22], [3.518, 3.786, 11.63], [0.621, 7.326, 6.155], [3.725, 5.459, 9.606], [6.816, 1.728, 12.451], [4.242, 10.111, 9.927], [7.096, 10.136, 10.782], [2.228, 7.192, 5.944], [0.048, 9.862, 11.134], [4.264, 2.882, 6.106], [7.805, 0.562, 6.16], [8.265, 0.832, 7.705], [9.964, 3.619, 10.52], [6.489, 2.177, 9.828], [7.056, 4.789, 9.55], [6.435, 10.212, 6.156], [4.238, 3.925, 7.363], [1.251, 6.075, 13.269], [4.31, 6.599, 7.243], [0.684, 8.632, 10.204], [3.308, 7.849, 6.953], [3.313, 5.353, 11.197], [1.022, 8.384, 8.716], [10.081, 0.514, 10.001], [7.058, 3.302, 5.843], [8.04, 8.824, 10.544], [6.2, 8.189, 12.788], [5.545, 3.432, 5.226], [0.199, 7.421, 7.74], [8.874, 2.938, 9.478], [1.937, 6.439, 16.855], [2.49, 1.795, 13.773], [4.203, 3.79, 22.253], [0.321, 3.793, 23.727], [5.301, 9.084, 19.668], [2.766, 7.195, 18.504], [5.618, 5.545, 21.77], [3.088, 5.54, 21.965], [2.763, 0.289, 23.775], [9.184, 9.316, 17.823], [6.866, 2.039, 23.353], [0.081, 5.366, 19.657], [8.34, 5.54, 21.965], [6.867, 9.038, 23.353], [1.738, 2.83, 19.419], [4.493, 0.296, 20.175], [10.396, 4.283, 17.896], [8.012, 7.288, 23.777], [5.572, 3.793, 23.725], [5.616, 2.043, 21.768], [0.804, 4.988, 15.898], [1.618, 9.037, 23.354], [8.275, 9.192, 15.526], [8.695, 2.067, 17.648], [1.617, 5.539, 23.355], [4.204, 7.29, 22.254], [0.628, 1.17, 17.467], [7.072, 4.53, 18.405], [1.617, 2.039, 23.353], [0.321, 0.293, 23.726], [5.73, 9.811, 16.078], [9.454, 3.79, 22.253], [9.453, 7.291, 22.253], [0.321, 7.294, 23.729], [0.366, 2.044, 21.769], [9.77, 0.41, 20.083], [9.362, 5.725, 16.205], [7.197, 8.671, 17.226], [5.732, 5.692, 19.401], [3.09, 9.039, 21.965], [4.327, 5.679, 17.903], [8.467, 4.016, 17.033], [8.013, 0.288, 23.776], [9.527, 3.744, 20.171], [9.523, 0.369, 16.308], [4.596, 4.019, 20.047], [2.762, 7.287, 23.778], [3.089, 2.042, 21.964], [2.385, 3.643, 16.548], [8.339, 9.04, 21.965], [1.875, 1.741, 15.729], [2.763, 3.789, 23.778], [2.006, 5.578, 19.413], [9.453, 0.291, 22.252], [6.615, 10.119, 18.608], [3.2, 3.73, 18.482], [9.658, 7.154, 20.032], [4.202, 0.29, 22.252], [5.571, 0.294, 23.726], [0.368, 5.544, 21.77], [8.339, 2.041, 21.963], [5.57, 7.293, 23.728], [10.224, 9.036, 19.503], [0.368, 9.043, 21.769], [1.492, 8.616, 18.935], [9.402, 5.146, 10.701], [6.868, 5.539, 23.354], [5.618, 9.043, 21.77], [4.473, 2.38, 17.943], [6.654, 7.503, 18.99], [8.013, 3.789, 23.777], [10.446, 2.126, 19.133], [3.52, 8.315, 15.489], [0.619, 0.105, 15.165], [0.157, 3.019, 15.415], [4.256, 7.267, 20.089], [9.319, 2.984, 13.848], [6.88, 10.173, 14.013], [5.49, 3.839, 13.012], [6.422, 7.13, 16.216], [2.178, 1.825, 11.728], [7.714, 6.349, 14.531], [1.99, 9.297, 14.013], [2.346, 5.563, 14.407], [3.252, 0.294, 16.088], [8.542, 1.188, 14.732], [7.822, 3.926, 15.086], [4.075, 6.25, 15.725], [5.455, 5.288, 14.509], [4.134, 8.82, 17.919], [0.901, 7.626, 13.474], [6.063, 1.934, 19.318]]}, "structure_after_r2SCAN": {"cell_angstrom": [10.5, 10.5, 29.0], "elements": "O Si Si O O Si Si O O Si O O Si O O O O O Si O O O O O O O O O Si O O Si O O O Si Si O O O Si O O O Si O O Si O O Si Si Si O Si O O O O Si O O Si Si Si O Si Si O O O O O O Hf O Hf Hf O O O O Hf Hf O Hf O O O O O O Hf Hf O O Hf Hf O O Hf O O Hf Hf O O O O Hf Hf O O Hf O O Hf O O O O O Hf O O Hf O Hf O Hf O O O O Hf O O O Hf O O O O Hf O O O O Tm La La O Tm La Tm O O O O Tm O O O La", "tags": "01110100000101101000111101010101000000001111011110100011100101011101100111221122212122111222121122112212222111121121112212121211122222121122112111111111111111111111", "positions_angstrom": [[0.079, 10.281, 7.574], [3.953, 9.411, 16.118], [7.76, 5.557, 10.682], [0.914, 3.594, 9.726], [1.404, 2.57, 7.37], [7.335, 3.258, 8.953], [5.028, 10.358, 6.938], [2.867, 2.865, 5.26], [10.083, 4.404, 7.594], [9.795, 4.608, 5.982], [2.537, 8.238, 8.342], [10.275, 2.786, 11.785], [1.362, 2.436, 5.748], [9.185, 9.05, 11.624], [4.962, 0.706, 11.101], [9.0, 10.304, 5.415], [7.678, 7.177, 10.389], [5.268, 10.115, 8.517], [1.043, 3.939, 8.17], [8.203, 4.44, 5.631], [8.736, 9.077, 8.979], [4.125, 6.554, 11.912], [1.011, 10.547, 12.1], [2.83, 0.422, 9.87], [4.459, 1.349, 6.634], [3.997, 9.229, 12.862], [0.972, 0.906, 5.358], [4.496, 8.679, 10.419], [0.024, 10.211, 5.936], [1.691, 5.727, 11.461], [4.045, 9.175, 6.405], [6.522, 1.071, 10.92], [6.815, 3.069, 7.414], [0.403, 8.743, 5.415], [2.076, 5.134, 7.775], [9.358, 0.05, 8.626], [3.682, 5.298, 7.997], [0.218, 3.483, 5.222], [10.279, 6.094, 5.532], [7.656, 1.917, 5.295], [4.702, 8.1, 11.955], [10.259, 5.547, 13.544], [7.175, 4.984, 12.054], [3.52, 3.836, 11.576], [0.621, 7.326, 6.155], [3.776, 5.478, 9.585], [7.086, 1.729, 12.274], [4.263, 10.222, 9.929], [7.143, 10.084, 10.645], [2.228, 7.192, 5.944], [0.021, 9.833, 11.128], [4.264, 2.882, 6.106], [7.805, 0.562, 6.16], [8.265, 0.832, 7.705], [9.925, 3.626, 10.473], [6.492, 2.12, 9.706], [7.038, 4.782, 9.413], [6.435, 10.212, 6.156], [4.238, 3.925, 7.363], [1.16, 6.201, 12.987], [4.31, 6.599, 7.243], [0.742, 8.665, 10.198], [3.308, 7.849, 6.953], [3.263, 5.393, 11.153], [1.025, 8.35, 8.725], [10.044, 0.501, 10.008], [7.058, 3.302, 5.843], [8.055, 8.742, 10.462], [6.247, 8.034, 12.498], [5.545, 3.432, 5.226], [0.199, 7.421, 7.74], [8.871, 2.912, 9.422], [1.663, 6.385, 16.519], [2.582, 1.788, 13.565], [3.989, 3.644, 21.848], [0.107, 3.647, 23.322], [5.126, 8.956, 19.306], [2.539, 7.11, 18.14], [5.404, 5.399, 21.365], [2.875, 5.394, 21.56], [2.549, 0.143, 23.37], [9.016, 9.138, 17.445], [6.652, 1.893, 22.948], [-0.102, 5.232, 19.267], [8.126, 5.394, 21.56], [6.653, 8.893, 22.948], [1.526, 2.808, 19.071], [4.284, 0.158, 19.767], [10.196, 4.192, 17.497], [7.798, 7.142, 23.372], [5.358, 3.647, 23.32], [5.402, 1.897, 21.363], [0.542, 4.97, 15.52], [1.404, 8.892, 22.95], [8.036, 8.891, 15.148], [8.534, 1.921, 17.348], [1.403, 5.393, 22.951], [3.99, 7.144, 21.849], [0.468, 1.125, 17.134], [6.822, 4.351, 18.086], [1.403, 1.893, 22.948], [0.108, 0.147, 23.322], [5.526, 9.739, 15.825], [9.24, 3.644, 21.848], [9.24, 7.146, 21.848], [0.107, 7.148, 23.324], [0.153, 1.898, 21.365], [9.566, 0.253, 19.697], [9.042, 5.606, 15.906], [6.989, 8.506, 16.882], [5.508, 5.564, 19.067], [2.876, 8.893, 21.56], [4.1, 5.56, 17.56], [8.238, 3.875, 16.753], [7.799, 0.143, 23.371], [9.301, 3.614, 19.765], [9.386, 0.21, 16.07], [4.384, 3.853, 19.654], [2.548, 7.141, 23.373], [2.875, 1.896, 21.559], [2.162, 3.637, 16.185], [8.125, 8.895, 21.56], [1.67, 1.756, 15.454], [2.549, 3.643, 23.374], [1.808, 5.504, 19.049], [9.239, 0.145, 21.847], [6.473, 9.971, 18.279], [3.0, 3.663, 18.103], [9.456, 6.998, 19.62], [3.988, 0.145, 21.847], [5.357, 0.148, 23.321], [0.154, 5.398, 21.366], [8.125, 1.895, 21.558], [5.357, 7.147, 23.324], [10.038, 8.88, 19.151], [0.154, 8.897, 21.364], [1.311, 8.564, 18.576], [9.358, 5.139, 10.608], [6.654, 5.393, 22.95], [5.404, 8.897, 21.365], [4.221, 2.287, 17.474], [6.46, 7.337, 18.613], [7.799, 3.643, 23.373], [10.265, 2.001, 18.857], [3.355, 8.2, 15.214], [0.433, 0.122, 14.817], [-0.003, 2.989, 14.927], [4.064, 7.132, 19.707], [8.89, 2.681, 13.574], [6.627, 9.998, 13.763], [5.259, 3.42, 13.146], [6.076, 7.035, 15.873], [2.049, 1.928, 11.558], [7.504, 6.258, 14.218], [2.084, 9.473, 13.846], [2.182, 5.519, 14.088], [3.009, 0.154, 15.735], [8.268, 0.986, 14.625], [7.508, 3.708, 14.846], [3.9, 6.141, 15.411], [5.257, 5.143, 14.187], [3.919, 8.732, 17.615], [1.15, 7.802, 13.029], [5.823, 1.811, 18.898]]}, "notes_on_the_results": {"known_limit": "Where our DFT code holds a lanthanide's 4f shell in the core, it uses pslibrary's PAW files with an added f projector. That projector was set by agreement with VASP, so a repeat in VASP isn't wholly independent. "}, "run_times": ["melt and quench of 2 cells with the learned potential PET-MAD, 64 runs (164 atoms): 2,121 to 5,505 s each on 4 vCPUs (AMD EPYC, Intel Xeon).", "r²SCAN relaxation in our DFT code, 128 runs (164 atoms): 119 to 1,366 s each on 16 vCPUs (AMD EPYC, Intel Xeon).", "HSE06 single point in our DFT code, 4 runs (164 atoms): 464 to 1,400 s each on 16 vCPUs (AMD EPYC, Intel Xeon)."]}